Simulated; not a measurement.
{"formula": "PbS", "space_group": "Fm-3m", "property": "core-level binding energy in X-ray photoemission", "of": {"line": "Pb 4f7/2"}, "method": {"name": "HSE06 without the valence electrons' spin–orbit coupling, with a core electron taken out of one atom in a supercell of 32 atoms, and the valence electrons relaxed (ΔSCF)", "program": "dft", "known_error": "In our tests without moments, this calculation in HSE06 put 15 measured lines of elements past Ti too low by 0.4 to 2.8 eV, so only differences between one element's crystals should be set against measurements."}, "notes": ["The hole leaves the supercell charged. The DFT code adds 0.15 eV for its periodic images, with the electrons' permittivity of 14.4 that it gives in r²SCAN.", "Counted from the valence band's top, an energy tells as much of that top as of the atom's charge, and a spectrum that is counted from the Fermi level would lie higher.", "The energies are the calculation's own, with no measured line to set their scale. In the supercell, the DFT code's search for a lower state of the electrons was off. Satellites, vibrations and surfaces are left out.", "The remaining notes are on the crystal's structure and ground state.", "The ground state's two gaps alone don't show whether spin–orbit coupling has inverted the bands.", "Without spin–orbit coupling, the gap in r²SCAN+rVV10 of a compound of Pb, Bi or Po can be far wider than the real one, as it is in PbTe and Bi₂Te₃.", "With spin–orbit coupling a gap in r²SCAN+rVV10 is usually too narrow, unless the bands are inverted, so it needn't be nearer the real one than the gap without."], "values": {"binding_energy_from_the_valence_band_top_eV": 136.09, "counted_from": "the valence band's top"}, "structure": {"cell": {"a": 5.941}, "sites": [["Pb", "4a", 0, 0, 0], ["S", "4b", 0.5, 0.5, 0.5]], "relaxed_in": "r²SCAN+rVV10", "starting_structure": "a measured one from the Crystallography Open Database"}, "ground_state": {"method": "r²SCAN+rVV10", "program": "dft", "energy_above_hull_meV_per_atom": 0, "magnetic_order": "none"}, "notes_on_the_results": {"notes": ["The same calculation in plain r²SCAN gives 137.41 eV. Part of that difference is the core's own, and alike in all of the element's crystals."]}, "run_times": {"this_property": ["HSE06 single point (2 atoms, 128 k-points): 6 s on 16 vCPUs (AMD EPYC).", "r²SCAN DFPT permittivity and Born charges with their ground state (2 atoms, 9×9×9 k-mesh, 9×9×9 k-mesh for the density and further k-points of its own for the field's response): 21 s on 4 vCPUs (AMD EPYC).", "pydefect, image-charge correction: 2 s on 4 vCPUs (AMD EPYC).", "HSE06 ΔSCF core-level binding energy from a ground state and a spin-polarised core-hole run (32 atoms, 2×2×2 k-mesh): 6.0 min on 16 vCPUs (AMD EPYC).", "r²SCAN+rVV10 single point (2 atoms, 128 k-points): 2 s on 4 vCPUs (AMD EPYC).", "r²SCAN single point (2 atoms, 128 k-points): 4 s on 4 vCPUs (AMD EPYC).", "r²SCAN ΔSCF core-level binding energy from a ground state and a spin-polarised core-hole run (32 atoms, 2×2×2 k-mesh): 17 s on 16 vCPUs (AMD EPYC).", "Together these used 1.7 vCPU-hours."]}}